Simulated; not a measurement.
{"formula": "CrZn8", "space_group": "I4/mmm", "property": "orbital make-up of the electronic states", "method": {"name": "r²SCAN, with Löwdin's projections of the states", "program": "our DFT code", "known_error": "In our tests on 61 crystals, our DFT code and VASP agreed within 0.05 eV on a centre and 1 point on a share nine times in ten, but another choice of orbitals often changes a share by 10 to 60% of itself, and typically moves a centre by 0.1 eV, or by 0.3 for an early metal's d and 0.7 for a metal's p."}, "notes": ["Our DFT code projects the states on free atoms' orbitals, made orthogonal by Löwdin's method, and our own script averages over energy, so counts and shares are approximate.", "A shell's centre is the mean energy of the middle 80% of its filled states, over all its element's atoms, and its marks are the means around their 10% and 90% points. Its count includes its share of the bonds, so a formally empty shell has one too.", "In our tests against measurement (in arXiv:1505.05245 and arXiv:2007.11150), r²SCAN put the d states of Zn and Cd 1.6 to 3.2 eV too high.", "Energies are from the Fermi level, and states are counted down to −17 eV. A shell may have gaps between its marks, so its centre is a mean and needn't be a level. Weight in a distant band can pull a mark far out, and the centre too.", "Densities of states are of both spins, and are converged to about 5%, except beside narrow peaks and in dips. Those at the Fermi level are averaged over about 0.1 eV, so beside a steep edge they take in its tail.", "The remaining notes are on the crystal's structure and ground state.", "r²SCAN puts the magnetic metals Cr, Fe and Co too low in energy beside many of their compounds, so one that has been made can seem unstable, most of all where that element is among its competing phases.", "r²SCAN can give a metal moments that are too large, or that the real one lacks, and can choose the wrong order."], "caution": "Some of these results are doubtful; see the notes after them.", "values": {"filled_shells": {"Cr 3d": {"electrons_per_atom": 5.4, "centre_eV": -1.96, "lower_mark_eV": -4.3, "upper_mark_eV": -0.8}, "Zn 3d": {"electrons_per_atom": 10.0, "centre_eV": -7.9, "lower_mark_eV": -8.6, "upper_mark_eV": -7.3}}, "states_at_the_fermi_level_per_eV_per_atom": 0.25, "mean_states_per_eV_per_atom_in_ranges_from_the_fermi_level": {"−1.5 to 0 eV": 0.39, "−0.3 to 0 eV": 0.25, "0 to 0.3 eV": 0.24, "0 to 1.5 eV": 0.32}, "shares_at_the_fermi_level_percent": {"Cr 3d": 20, "Zn 3d": 2, "the rest": 78}, "states_at_the_fermi_level_per_eV_per_atom_of_its_element": {"Cr 3d": 0.43, "Zn 3d": 0.006}}, "structure": {"cell": {"a": 8.143, "c": 3.841}, "sites": [["Cr", "2a", 0, 0, 0], ["Zn", "8h", 0.3315, 0.3315, 0], ["Zn", "8i", 0.3354, 0, 0]], "relaxed_in": "r²SCAN", "starting_structure": "a calculated one from the Alexandria database"}, "ground_state": {"method": "r²SCAN", "program": "our DFT code", "energy_above_hull_meV_per_atom": 46, "magnetic_order": "ferromagnetic"}, "notes_on_the_results": {"notes": ["Within 1.5 eV of the Fermi level the density of states, per eV and atom and averaged over about 0.1 eV, is highest (0.69) at −1.15 eV. It stays above half of that from −1.43 to −0.63 eV. Within 1.5 eV of the Fermi level it is lowest (0.24) at +0.20 eV.", "The rest of the states lies in shells that aren't named, such as most elements' outer s, or in no orbital, as between the atoms. At the Fermi level it is so large that the named shells are a poor description. Most metals' empty p shells aren't projected on, so their neighbours' counts and shares take in part of that weight."]}, "run_times": {"this_property": ["Our DFT code, r²SCAN single point with density of states (9 atoms, 10×10×10 k-mesh, 19×19×19 k-mesh for the density of states, spin-polarised): 58 s on 16 vCPUs (AMD EPYC)."]}}